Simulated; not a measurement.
{"formula": "Cs2Li2CaI6", "space_group": "C2/m", "property": "Bader charges", "method": {"name": "r²SCAN+rVV10, with Bader's analysis of the density", "program": "our DFT code", "known_error": "In our tests on over 100 crystals, our DFT code's and VASP's mean charges of an element differed by 0.01 e in the median, and by about 0.3 e at most, in perchlorates, where our DFT code's match a calculation with all the electrons."}, "notes": ["A Bader charge is not an oxidation state: in a salt it's usually smaller, and in an alloy it also counts how the atoms share the space.", "Our own script averages the atoms' charges, and gives any maximum of the density on a bond between two like atoms of a non-metal or metalloid to those atoms.", "The values leave out spin–orbit coupling.", "The remaining notes are on the crystal's structure and ground state.", "The gap of a halide in r²SCAN+rVV10 is typically 25 to 35% too narrow, by our tests."], "structure": {"cell": {"a": 14.81, "b": 8.505, "c": 8.679, "beta": 118.82}, "sites": [["Cs", "4i", 0.2239, 0, 0.695], ["Li", "4i", 0.4343, 0, 0.2545], ["Ca", "2a", 0, 0, 0], ["I", "4i", 0.2376, 0, 0.1498], ["I", "8j", 0.043, 0.2465, 0.292]], "relaxed_in": "r²SCAN+rVV10", "starting_structure": "a calculated one from the Alexandria database"}, "values": {"mean_charges_e": {"Cs": 0.85, "Li": 0.89, "Ca": 1.53, "I": -0.83}, "mean_basin_volumes_Å3": {"Cs": 43.7, "Li": 4.4, "Ca": 14.5, "I": 60.4}}, "ground_state": {"method": "r²SCAN+rVV10", "program": "our DFT code", "energy_above_hull_meV_per_atom": 65, "magnetic_order": "none"}, "run_times": {"this_property": ["Our DFT code, r²SCAN+rVV10 single point with Bader charges (11 atoms, 96 k-points): 8 s on 16 vCPUs (AMD EPYC)."]}}